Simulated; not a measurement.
{"formula": "SrSi7N10", "space_group": "Pc", "property": "point defect", "of": {"defect": "S on N's site", "site": ["N", "2a", 0.2037, 0.156, 0.3335]}, "method": {"name": "r²SCAN supercell at one k-point, searched from several starting structures in PBEsol, corrected for its size, and set against HSE06's band edges", "program": "VASP 6.6.1, with our DFT code for the band edges and the permittivity, and pydefect 0.10.1 for the correction"}, "notes": ["The remaining notes are on the crystal's structure and ground state.", "The gap in r²SCAN is typically 20 to 30% too narrow, by our tests."], "caution": "Some of these results are doubtful; see the notes after them.", "values": {"host_band_gap_eV": 5.32, "stable_charges": [1, -1], "transition_levels": [{"charges": "+1/-1", "above_valence_band_eV": 3.66, "below_conduction_band_eV": 1.67}], "formation_energy_with_fermi_level_at_valence_band_top_eV": {"+1": -0.27, "0": 3.73, "-1": 7.04}, "formation_energy_with_fermi_level_in_mid_gap_eV": 2.39, "growth_for_these_energies": {"favours_the_defect": "most", "chemical_potentials_from_elements_at_0_K_eV": {"S": -3.41, "N": -2.15}, "in_equilibrium_with": ["the phases into which the crystal would decompose, in its place", "solid Si₃N₄ from the Materials Project", "solid Sr₂Si₅N₈ from the Materials Project", "solid SrS from the Materials Project", "solid SrSi₆N₈ from the Materials Project"]}, "capture_of_a_carrier": {"charge_before": -1, "captures": "hole", "zero_phonon_line_eV": 3.32, "relaxation_energy_eV": 1.4, "mean_phonon_energy_meV": 66, "huang_rhys_factor": null, "classical_barrier_to_nonradiative_capture_eV": 0.66, "emission_peak_if_radiative_eV": 1.92, "emission_width_at_300_K_eV": 0.77}}, "structure": {"cell": {"a": 6.835, "b": 6.729, "c": 9.61, "beta": 106.11}, "sites": [["Sr", "2a", 0.005, 0.0507, 0.0054], ["Si", "2a", 0.1015, 0.3761, 0.3556], ["Si", "2a", 0.2852, 0.3654, 0.6721], ["Si", "2a", 0.4121, 0.0258, 0.3372], ["Si", "2a", 0.467, 0.3708, 0.9773], ["Si", "2a", 0.5972, 0.0267, 0.649], ["Si", "2a", 0.6548, 0.3805, 0.2811], ["Si", "2a", 0.8419, 0.395, 0.5913], ["N", "2a", 0.0635, 0.3821, 0.532], ["N", "2a", 0.2037, 0.156, 0.3335], ["N", "2a", 0.2471, 0.416, 0.8405], ["N", "2a", 0.3827, 0.1317, 0.6879], ["N", "2a", 0.4524, 0.4619, 0.1411], ["N", "2a", 0.5043, 0.1175, 0.9931], ["N", "2a", 0.6319, 0.1298, 0.3006], ["N", "2a", 0.6644, 0.4986, 0.4406], ["N", "2a", 0.7952, 0.1659, 0.6437], ["N", "2a", 0.872, 0.422, 0.2263]], "relaxed_in": "r²SCAN", "starting_structure": "a calculated one from the Materials Project"}, "ground_state": {"method": "r²SCAN", "program": "our DFT code", "energy_above_hull_meV_per_atom": 16, "magnetic_order": "none"}, "notes_on_the_results": {"notes": ["Charges from +1 to −1 were calculated, in a supercell of 72 atoms whose images lie 9.6 Å apart. There, at one mean-value k-point, away from Γ, VASP relaxed 14 defect structures with PBEsol, and then, with r²SCAN, the best at each charge that the defect held. A relaxation stops, often at its first step in the second functional, once it is predicted to gain under 4 meV more in the first or 8 meV in the second, and that gain is counted. One that runs out of steps may have up to 50 meV left. The size correction (after Kumagai and Oba) uses a static permittivity of 9 to 25 by axis. Of three sites it is on the one that is lowest at a charge of +1, by 1.60 and 2.88 eV in PBEsol. Its other charges were started only there, and on another site its levels may differ. Of the ten sites that N has, only three were calculated.", "Aligned by the mean electrostatic potential, HSE06's valence-band top lies 0.64 eV below r²SCAN's, and its conduction-band bottom 0.11 eV above r²SCAN's, whose gap is 4.57 eV with the supercell's settings. Unless it is said below, a deep level stays put while those edges move, so its depth changes by that edge's shift.", "The level (+1/−1) takes more than one electron at once (negative U), and there the charge 0 lies 0.34 eV higher.", "At a charge of +1, it has 2 Si at 2.14 Å, where N had 2 Si at 1.67 Å, and lies 0.5 Å off the site. At a charge of −1, it has 1 Si at 2.02 Å and 1 Sr at 2.92 Å, where N had 2 Si at 1.67 Å and 1 Sr at 2.78 Å (of which 1 Si is now 3.40 Å away), and lies 0.4 Å off the site, and one Si atom has moved 1.5 Å away from the defect's site.", "These energies put the crystal 16 meV per atom above its competing phases of other formulas, which is within the functional's error, so it is taken as level with them, which narrows the chemical potentials' range or fixes them.", "At a charge of −1 the defect can capture a hole from the valence-band top, which frees 3.32 eV. The atoms then move, by 10.5 amu^½ Å in mass-weighted distance, and give 1.40 eV to phonons, so the emission peaks at 1.92 eV. Of that relaxation, 0.31 eV is the correction for the cell's size, mostly for the ions' polarisation beyond it. The motion and its forces are only those within the cell. By the forces that set off that motion, the phonons' mean energy is 66 meV, and so the Huang–Rhys factor is 21. That makes the band 0.71 eV wide at half its height in the cold, and 0.77 eV at 300 K. The two states' parabolas cross 0.66 eV up, which is the classical barrier to capture without light. Any error in HSE06's gap passes into these energies. This capture is at the level (0/−1), 3.32 eV above the valence-band top and 2.00 eV below the conduction-band bottom. That isn't among the levels above, since the state at a charge of 0 misses being stable by 0.34 eV where it comes nearest. In that state, with one unpaired electron and 57% of the atoms' spin on one Si and one S, it has 2 Si at 2.12 to 2.27 Å and 1 Sr at 3.02 Å, where N had 2 Si at 1.67 Å and 1 Sr at 2.78 Å, and lies 0.7 Å off the site. Stiff modes rule the phonons' mean energy, and far softer ones the atoms' motion, so that Huang–Rhys factor can't be trusted. The hole is taken from its band's edge, though by this method it first traps itself in this crystal, by 0.60 eV, which would lower the zero-phonon line by as much. In our tests in GaN, this method's emission peaks were 0.15 to 0.9 eV too low.", "N₂ is taken as no richer than at 1000 K and 1 bar, and all else is at 0 K. With the Fermi level less than 0.27 eV above the valence-band top its energy is below zero, so it would form until it had pushed the Fermi level back. The supercell's shape and volume were held, and the strain around this S reaches its images, so the formation energies may be too high or too low.", "Only the nearest neighbours are listed, so longer bonds may be left out. HSE06 often makes so wide a gap too narrow, by a few tenths of an eV or, in the widest, by over 2 eV, so levels may lie further from one edge or both than is given, and one just inside the true gap may be missed. The edges' error also passes into the formation energies of charged states, and of those with a shallow or localised carrier."], "on_the_method": {"known_error": "Twenty donors' levels were 0.15 eV from measured ones on average, but the seven deeper than 0.1 eV were 0.4 off and the worst 1.4; formation energies were 0.5 eV off for Schottky and Frenkel pairs, nearly all in halides, and a like calculation of neutral oxygen vacancies was 0.8 eV off."}}, "run_times": {"this_property": ["Our DFT code, r²SCAN single point (36 atoms, 24 k-points): 22 s on 4 vCPUs (AMD EPYC).", "Our DFT code, HSE06 single point with band energies (36 atoms, 12 k-points, bands at 1 k-point): 1.8 min on 16 vCPUs (AMD EPYC).", "Our DFT code, r²SCAN single point with band energies (36 atoms, 48 k-points, bands at 4 k-points): 13 s on 16 vCPUs (AMD EPYC).", "Our DFT code, r²SCAN DFPT Γ-point phonons, permittivity and Born charges with their ground state (36 atoms, 24 k-points, further k-points of its own for the field's response): 1.7 min on 16 vCPUs (AMD EPYC).", "pydefect, finite-size charge corrections, 14 runs: 2 to 3 s each on 4 vCPUs (AMD EPYC), summing to 38 s.", "Its runs, timed or not, include those on the perfect crystal, and any on an element, but not those behind its hull of competing phases."]}}